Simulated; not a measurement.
{"formula": "MoTe2Se2Br", "space_group": "P-1", "property": "electric field gradients and quadrupole couplings", "method": {"name": "r²SCAN+rVV10", "program": "dft", "known_error": "In our tests on 74 crystals, 83 quadrupole couplings of various elements lay typically 10% from the measured ones, and within 25% four times in five, though small ones can be far off."}, "notes": ["The gradients are for atoms at rest. Vzz is the tensor's principal value of largest size. A coupling is the size of eQVzz/h, for the isotope's tabulated quadrupole moment Q (Stone, IAEA, INDC(NDS)-0833, 2021). A site's number counts its element's sites in the structure's order.", "Spin–orbit coupling is left out, which can move the gradients at and beside Te. In our tests it moved some heavy elements' by next to nothing, and Bi's in Bi₂Se₃ by over half.", "The remaining notes are on the crystal's structure and ground state.", "Without spin–orbit coupling, a narrow gap in r²SCAN+rVV10 of a compound of Sb, Te, Hg or Tl can be too wide as well as too narrow."], "caution": "Some of these results are doubtful; see the notes after them.", "values": {"sites": {"Mo": {"Vzz_1e21_V_per_m2": 1.66, "asymmetry": 0.73, "isotope": "95Mo", "quadrupole_coupling_size_MHz": 0.881, "highest_NQR_line_MHz": 0.244}, "Te1": {"Vzz_1e21_V_per_m2": 70.7, "asymmetry": 0.01}, "Te2": {"Vzz_1e21_V_per_m2": 54.5, "asymmetry": 0.16}, "Se1": {"Vzz_1e21_V_per_m2": 12.4, "asymmetry": 0.09}, "Se2": {"Vzz_1e21_V_per_m2": 20.4, "asymmetry": 0.13}, "Br": {"Vzz_1e21_V_per_m2": 20.3, "asymmetry": 0.87, "Vzz_axis": "towards a neighbouring Te", "isotope": "79Br", "quadrupole_coupling_size_MHz": 151, "highest_NQR_line_MHz": 84.6}}}, "structure": {"cell": {"a": 6.559, "b": 7.429, "c": 7.896, "alpha": 110.62, "beta": 103.23, "gamma": 101.33}, "sites": [["Mo", "2i", 0.2204, -0.0003, 0.4994], ["Te", "2i", 0.1258, 0.344, 0.6759], ["Te", "2i", 0.3877, 0.8747, 0.1899], ["Se", "2i", 0.0253, 0.8669, 0.6976], ["Se", "2i", 0.4652, 0.7687, 0.5618], ["Br", "2i", 0.2499, 0.4015, 0.0696]], "relaxed_in": "r²SCAN+rVV10", "starting_structure": "a calculated one from the Open Quantum Materials Database"}, "ground_state": {"method": "r²SCAN+rVV10", "program": "dft", "energy_above_hull_meV_per_atom": 45, "magnetic_order": "none"}, "notes_on_the_results": {"notes": ["By Löwdin's projections, Br's p orbital along the axis of Vzz holds 1.68 electrons, and the two across it 1.89 each on average. These counts move charge from anions to cations, so they compare only between sites with like neighbours, and to about 0.03 electron. In our tests such counts followed large changes of a gradient, but not always those of about 10%.", "Where the asymmetry is near 1, Vzz's sign and axis say little."]}, "run_times": {"this_property": ["r²SCAN+rVV10 single point with electric field gradients (12 atoms, 120 k-points): 20 s on 16 vCPUs (Intel Xeon).", "r²SCAN+rVV10 single point (12 atoms, 120 k-points): 21 s on 16 vCPUs (Intel Xeon).", "Together these used 11 vCPU-minutes."]}}